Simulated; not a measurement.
{"formula": "LaYAuSi3", "space_group": "Fmmm", "property": "relaxed structure and formation energy", "method": {"name": "r²SCAN", "program": "our DFT code", "known_error": "On alloys and other crystals with few anions or none in our tests, it missed measured formation enthalpies by 0.05 eV per atom and volumes by 1.5% on average. Its competing phases and elements may have used any of our builds. Put on one zero, their energies agreed within 0.13 meV per atom in nine of ten, but about one magnetic run in fifty ended in another state."}, "notes": ["A learned potential took the relaxation's first steps, and DFT finished it. No distortion of lower symmetry was looked for, except any that an order of spins or orbitals brings, so the crystal may be unstable against one.", "The values with spin–orbit coupling rest on a further run, with no atom moved. All the others leave it out. In our tests on six compounds, our DFT code and VASP differed by 0.01 eV per atom on average in the coupling's effect on the formation energy.", "The hull is built from a list of measured and predicted phases of these elements, in the same method. Most of those were relaxed by a learned potential and then loosely by DFT, which in a few left the potential's cell as it was.", "In our tests the cohesive energies of 22 transition metals missed by 0.4 eV per atom on average, and a compound carries its elements' errors in proportion.", "The states at the Fermi level are averaged over about 0.1 eV.", "A label such as Si1 counts that element's sites, in the structure's order.", "The formation energy is relative to double hcp La, hcp Y (ferromagnetic in r²SCAN, unlike the real metal; the moments lower that metal by about 40 meV per Y atom), fcc Au and diamond Si.", "Our list of phases has no other structure of this formula, so none was compared."], "values": {"formation_energy_eV_per_atom": -0.853, "energy_above_hull_meV_per_atom": 23, "cohesive_energy_eV_per_atom": 5.1, "band_gap_eV": 0.0, "states_at_fermi_level_per_eV_per_atom": 0.34, "unenhanced_sommerfeld_coefficient_mJ_per_K2_per_mol_of_atoms": 0.8, "density_g_per_cm3": 6.64, "volume_Å3_per_atom": 21.22, "magnetic_order": "none", "formation_energy_with_spin_orbit_eV_per_atom": -0.87, "band_gap_with_spin_orbit_eV": 0.0, "states_at_fermi_level_with_spin_orbit_per_eV_per_atom": 0.34, "dimensions_of_bonding": 3, "is_polar": false, "nearest_neighbours_Å": {"Si–Si": 2.31, "Au–Si": 2.41, "Y–Si": 3.13, "La–Si": 3.23}, "neighbours": {"La": "8 Si at 3.23 Å and 4 Au at 3.24 Å", "Y": "10 Si (6 at 3.13 and 4 at 3.28 Å) and 2 Au at 3.22 Å", "Au": "3 Si (2 at 2.41 and 1 at 2.48 Å), 2 Y at 3.22 Å and 4 La at 3.24 Å", "Si1": "2 Si at 2.35 Å, 1 Au at 2.48 Å, 2 Y at 3.13 Å and 4 La at 3.23 Å", "Si2": "2 Si at 2.31 and 2.35 Å, 1 Au at 2.41 Å, 4 Y (2 at 3.13 and 2 at 3.28 Å) and 2 La at 3.23 Å"}, "lowest_mixture_of_other_formulas": [{"formula": "La2AuSi3", "space_group": "Fmmm", "share_of_atoms": 0.5, "formation_energy_eV_per_atom": -0.906, "structure_is_from": "Alexandria"}, {"formula": "Y2AuSi3", "space_group": "Fmmm", "share_of_atoms": 0.5, "formation_energy_eV_per_atom": -0.846, "structure_is_from": "OQMD"}], "energy_above_that_mixture_meV_per_atom": 23}, "structure": {"cell": {"a": 8.282, "b": 8.627, "c": 14.253}, "sites": [["La", "8f", 0.25, 0.25, 0.25], ["Y", "8h", 0, 0.2416, 0], ["Au", "8i", 0, 0, 0.3373], ["Si", "8i", 0, 0, 0.1634], ["Si", "16n", 0.2455, 0, 0.0811]], "relaxed_in": "r²SCAN", "before_relaxation": {"source": "a calculated one from the Open Quantum Materials Database", "space_group": "Fmmm", "cell": {"a": 8.326, "b": 8.557, "c": 14.316}, "sites": [["La", "8f", 0.25, 0.25, 0.25], ["Y", "8h", 0, 0.2411, 0], ["Au", "8i", 0, 0, 0.3366], ["Si", "8i", 0, 0, 0.1626], ["Si", "16n", 0.2457, 0, 0.081]]}}, "notes_on_the_results": {"notes": ["No lower state came from starting with parallel or opposed spins."]}, "run_times": {"relaxation_and_ground_state": ["The learned potential PET-MAD, first guess at the structure, which DFT may not use (12 atoms): 12 s on 4 vCPUs (AMD EPYC).", "Our DFT code, r²SCAN single point, 7 runs (12 atoms): from 11 s (147 k-points, light settings) to 29 s (147 k-points, spin-polarised, light settings) on 4 vCPUs, summing to 2.0 min.", "Our DFT code, r²SCAN single point, 5 runs: from 9 s (12 atoms, 360 k-points) to 19 s (24 atoms, 72 k-points, spin-polarised, light settings) on 16 vCPUs, summing to 75 s.", "Our DFT code, r²SCAN relaxation (12 atoms, 147 k-points, 5 steps): 11 s on 16 vCPUs (AMD EPYC).", "Our DFT code, r²SCAN single point with band energies (12 atoms, 192 k-points, bands at 160 k-points): 15 s on 16 vCPUs (Intel Xeon).", "Our DFT code, r²SCAN single point with density of states (12 atoms, 75 k-points, 600-point k-mesh for the density of states): 10 s on 16 vCPUs (AMD EPYC).", "Our DFT code, r²SCAN+SOC single point with density of states (12 atoms, 75 k-points, 600-point k-mesh for the density of states): 22 s on 16 vCPUs (AMD EPYC).", "Together these used 44 vCPU-minutes."]}}